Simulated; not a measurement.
{"formula": "Ag3Sn", "space_group": "Fm-3m", "property": "plasma frequency and Fermi velocity", "method": {"name": "r²SCAN", "program": "The DFT code and BoltzTraP2 26.3.1", "known_error": "In our tests on 28 metals, its plasma frequencies missed the measured ones by 13% in the median and were mostly too high, most of all in the magnets Fe and FeSn, at 1.7 and 2.6 times the measured."}, "notes": ["BoltzTraP2 interpolated the bands from 104 irreducible k-points. The sums over the Fermi surface are at 300 K, without spin–orbit coupling. The plasma frequency is Drude's, unscreened. All electrons are taken to have one mean free path λ, which isn't calculated. Correlations that make electrons heavier are left out.", "The remaining notes are on the crystal's structure and ground state.", "r²SCAN puts grey tin, the reference for Sn, about 0.1 eV per atom too far below white tin, the metal (against the real difference in Mehl et al., arXiv:2010.07168). So a metal's formation energy can be about 0.1 eV too high for each Sn atom, as our fit to measured intermetallics also finds, with a wide scatter. That changes its energy above the hull only where elemental Sn is a competing phase."], "caution": "The crystal's structure or ground state is in some doubt; see the notes after the results.", "values": {"plasma_frequency_eV": 6.71, "rms_fermi_velocity_1e5_m_per_s": 12.2, "resistivity_times_mean_free_path_1e-16_ohm_m2": 13.5}, "structure": {"cell": {"a": 6.723}, "sites": [["Ag", "4a", 0, 0, 0], ["Ag", "8c", 0.25, 0.25, 0.25], ["Sn", "4b", 0.5, 0.5, 0.5]], "relaxed_in": "r²SCAN", "starting_structure": "a calculated one from the Alexandria database"}, "ground_state": {"method": "r²SCAN", "program": "dft", "energy_above_hull_meV_per_atom": 55, "magnetic_order": "none"}, "notes_on_the_results": {"notes": ["On their own k-mesh, these sums have 0.22 states per eV and atom at the Fermi level.", "The remaining notes are on the crystal's structure and ground state.", "Another structure of this formula, one built by analogy in space group Cmcm, lies 37 meV per atom below the crystal.", "Another structure of this formula, a measured one (COD 9011118) in space group Pmmn, lies 35 meV per atom below the crystal."]}, "run_times": {"this_property": ["r²SCAN single point with band energies, 3 runs (4 atoms, 8×8×8 k-mesh): from 7 s (bands at 45 k-points) to 10 s (bands at 320 k-points) on 4 vCPUs (AMD EPYC), summing to 25 s.", "BoltzTraP2, band interpolation and Boltzmann transport, 2 runs (4 atoms, 4 bands): 9 s (45 irreducible k-points) and 9 s (104 irreducible k-points) on 4 vCPUs (AMD EPYC).", "Together these used 2.9 vCPU-minutes."]}}